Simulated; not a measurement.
{"fragment": "Ni(dmap)", "formula": "NiC5H12NO", "covered_by": "Al(CH3)*, 5 in the cell, or 5.3 a nm²", "abbreviations": {"dmap": "1-dimethylamino-2-propoxide, C5H12NO"}, "face": "NiAl(110)", "about": "Part of a network of reactions for the thermal atomic layer deposition of NiAl on itself. The slab was cut from the crystal at rev-vdW-DF2's lattice (a = 2.881 Å), and is 6.2 Å thick, with its lowest 50% of atoms held and Al and Ni outermost. In rev-vdW-DF2 it had the lowest surface energy of 8 endings of 5 low-index faces that aren't polar, each in its smallest cell, at chemical potentials midway between those of the film's equilibria with its two neighbouring solids. In rev-vdW-DF2's tests of this slab with Cl, CO and an adatom, a finer k-mesh than the energies' moved an energy of adsorption by up to 0.02 eV (1.2%), a wider cell (where the site was the same) by 0.01 eV (1.1%), and more held layers by 0.04 eV (2.9%), where the percentages are of those energies' mean size.", "method": "Plane-wave PAW DFT in our DFT code. rev-vdW-DF2 made the structures and vibrations, from starts that learned potentials proposed, and r²SCAN+rVV10, optB88-vdW and RPBE are single points on those structures. optB88-vdW is close kin to rev-vdW-DF2, so their agreement shows little. RPBE has no dispersion, so it binds large fragments too weakly, to the slab and to each other. A star marks what is adsorbed. Energies are electronic, with no zero-point energy unless they say so. PET-MAD ran with D3 dispersion. The slab is Al32Ni32, with its lowest 32 atoms held, in a cell of 0.94 nm² by 25 Å, with a dipole correction. Its k-mesh is 2×2 shifted for structures and 3×3 for energies, which are extrapolated from a Gaussian smearing of 0.2 eV. Each energy had a search for lower electronic states. rev-vdW-DF2's also tested for a magnet, and the other methods have spin only where it found one. In a bond or a structure the slab's atoms are marked (s) and the layer's (l), and z is from the slab's highest atom under the layer alone. Atoms count as bonded within 1.22 times the sum of their covalent radii plus 0.1 Å, and hollows of different stacking aren't told apart. Wavenumbers are with the slab held still, so by the reduced mass the stretch of a bond to one of its atoms is too low, by up to about half where that atom is much the lighter. The layer is held still too, so the stretch of a heavy atom's bond to one of its light atoms can be several times too low. The layer's copies are spectators, and whatever the equation names is added to them. Every structure has that same count, which stay whole on the slab but are arranged anew, and its energy is taken against the layer alone, as its own search arranged it, which needn't be the lowest way. What is added can squeeze the spectators into the rest of a small cell, which can cost more than on a wide face at this coverage. Only a metal atom that is added, bare or in a complex, may bond to spectators, and not if one of its ligands is their like. Any other bond to one counts as another species, and so as another step. Whether such a layer would form, or last at a process's temperature, isn't tested here.", "the_layer_alone_in_rev-vdW-DF2": {"copies_by_their_bonds": {"Al to 2 Al and 2 Ni": 5}, "contacts_of_bonding_length_between_copies": {"Al–Al": 2}}, "known_errors": ["Against 9 binding energies of H, O and small molecules on Ru, Rh and Ir, derived from measurements, the mean absolute error was 0.33 eV (29% of the mean size) in rev-vdW-DF2, 0.49 (43%) in r²SCAN+rVV10, 0.33 (29%) in optB88-vdW and 0.29 (25%) in RPBE. In rev-vdW-DF2, all of them were too strong. RPBE's error is mostly that of NH₃ and two alkanes, which it binds too weakly or not at all. In rev-vdW-DF2, 7 differences between them of over 0.2 eV (0.61 on average) were 25% off, and 100% had the right sign. So rev-vdW-DF2 missed our pass mark (0.2 eV and 25%, with differences under 50% off and 85% right in sign). Trends between faces are barely tested. No measured case had a halogen, a precursor or a large ligand, or was on Mo or a compound.", "In all 26 whole reactions that were checked against tabulated enthalpies (of metal halides, carbonyls and RuO₄), all four methods put the way from the gaseous precursor to the film too far uphill, by a mean 1.6 to 1.9 eV a molecule (47% to 57% of the mean size). Their spread doesn't show this error, and how it's shared among the steps is unknown.", "That check is of clean faces. Among spectators only two values were checked, water's binding among O on Ru and CO's barrier to burning among O on Rh (with 0.44 of a layer, against the measured 0.5), and the mean absolute error was 0.18 eV (20% of the mean size) in rev-vdW-DF2, 0.33 (37%) in r²SCAN+rVV10, 0.18 (21%) in optB88-vdW and 0.27 (30%) in RPBE. These are too few for a pass.", "A lower arrangement may exist. A fragment that is no step's reactant has seldom had such a start.", "Of 161 random states and tops on covered faces, a search twice as long from another seed found one lower by over 0.1 eV for 29 (18%), by 1.12 eV at most, and only a higher one for 25. It found one for 1 of the 2 that had none.", "In 14 random cases with no spin in the narrower cells, VASP's r²SCAN+rVV10 gave the saddles' heights over their two ends within 0.008 eV of this program's on average (1.0% of their mean size), and 0.04 eV at worst."], "search": "The learned potential PET-MAD relaxed 72 starts, and then 32 changes to the lowest. Some were set aside, as it bonded to a spectator (26 starts); a spectator broke up (1 start). Another learned potential relaxed the lowest again. DFT relaxed 4 of the proposed structures.", "reaction": "Ni(solid) + 5 CH4(g) + H2O(g) + NH3(g) → Ni(dmap)* + 6.5 H2(g)", "its_energy_eV": {"covered": {"rev-vdW-DF2": 4.03, "r²SCAN+rVV10": 4.56, "optB88-vdW": 3.7, "RPBE": 7.56, "range": "3.86 eV, 78% of their mean size (0.86 eV without RPBE)", "signs": "agree"}, "clean": {"rev-vdW-DF2": 3.44, "r²SCAN+rVV10": 3.96, "optB88-vdW": 3.2, "RPBE": 5.66}}, "rise_from_the_clean_face_eV": {"rev-vdW-DF2": 0.59, "r²SCAN+rVV10": 0.61, "optB88-vdW": 0.5, "RPBE": 1.9, "range": "1.40 eV, 156% of their mean size (0.11 eV without RPBE)", "signs": "agree"}, "in_rev-vdW-DF2": {"bonded": "Ni to 2 Al and 2 Ni; O to 1 Al; Ni to a spectator's Al", "bonded_on_the_clean_face": "Ni to 2 Al and 2 Ni; O to 1 Al", "bonds_to_the_slab_Å": {"Ni1–Al(s)": [2.42, 2.64], "Ni1–Ni(s)": [2.45, 2.55], "O8–Al(s)": [1.85]}, "own_bonds_Å": {"C2–C6": 1.52, "Ni1–O8": 2.1, "C6–O8": 1.42, "C6–C9": 1.52, "Ni1–N12": 2.06, "C9–N12": 1.48, "N12–C13": 1.47, "N12–C17": 1.47}, "bader_charge_e": -1.08, "bader_charges_e": {"Ni1": -0.33, "C2": 0.02, "C6": 0.52, "O8": -1.29, "C9": 0.3, "N12": -0.95, "C13": 0.31, "C17": 0.29}, "work_function_eV": {"the_layer_alone": 4.17, "with_it": 3.49}, "to_the_nearest_spectators_Å": ["Ni1–Al(l) 2.53", "H7–Al(l) 2.67", "H19–Al(l) 2.83"], "structure_Å": "Ni1 0.00 0.00 1.75; C2 3.09 -1.70 4.18; H3 3.70 -1.23 4.96; H4 3.75 -2.28 3.52; H5 2.38 -2.39 4.66; C6 2.33 -0.65 3.39; H7 3.03 0.13 3.01; O8 1.62 -1.22 2.29; C9 1.31 -0.01 4.31; H10 0.73 -0.81 4.80; H11 1.81 0.57 5.11; N12 0.35 0.86 3.59; C13 -0.82 1.07 4.45; H14 -1.56 1.68 3.92; H15 -1.27 0.10 4.70; H16 -0.54 1.59 5.39; C17 1.01 2.16 3.35; H18 1.92 2.02 2.76; H19 0.34 2.81 2.77; H20 1.25 2.64 4.31; Al(s) -1.38 1.07 0.09; Al(s) 1.92 -1.26 0.46; Ni(s) 1.10 1.07 -0.29; Ni(s) -0.50 -1.25 -0.29; Al(l) -1.27 -2.18 1.73; Al(l) 5.31 -0.27 1.66; Al(l) -1.36 4.79 1.69"}, "run_times": ["a search for a fragment's layers with the learned potential PET-MAD (119 atoms): 1,716 s on 16 vCPUs (AMD EPYC).", "anneals by molecular dynamics, and relaxations with a learned potential, and not DFT (89 atoms): 105 s on one shared H100.", "relaxations with a learned potential, and not DFT, 2 runs (89 to 109 atoms): 1 s each on one shared H100.", "rev-vdW-DF2 relaxation of a slab in our DFT code, 9 runs (89 to 109 atoms): 100 to 361 s each on 16 vCPUs (AMD EPYC, Intel Xeon).", "rev-vdW-DF2 single point on a slab in our DFT code, with a search for lower electronic states, 3 runs (89 to 109 atoms): 42 to 304 s each on 16 vCPUs (AMD EPYC, Intel Xeon).", "a search for a fragment's poses with the learned potential PET-MAD (84 atoms): 597 s on 16 vCPUs (AMD EPYC).", "a search for a fragment's poses among spectators with the learned potential PET-MAD (109 atoms): 791 s on 16 vCPUs (Intel Xeon).", "r²SCAN+rVV10 single point on a slab in our DFT code, with a search for lower electronic states, 2 runs (89 to 109 atoms): 118 to 131 s each on 16 vCPUs (AMD EPYC).", "optB88-vdW single point on a slab in our DFT code, with a search for lower electronic states, 2 runs (89 to 109 atoms): 50 to 68 s each on 16 vCPUs (AMD EPYC, Intel Xeon).", "RPBE single point on a slab in our DFT code, with a search for lower electronic states, 2 runs (89 to 109 atoms): 21 to 31 s each on 16 vCPUs (AMD EPYC).", "rev-vdW-DF2 force constants of an adsorbate by finite differences in our DFT code, 4 runs (109 atoms): 337 to 1,658 s each on 16 vCPUs (AMD EPYC, Intel Xeon)."]}